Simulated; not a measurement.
{"formula": "C6H6Cl2FeN2S2", "space_group": "C2/c", "property": "altermagnetism and spin splitting", "method": {"name": "r²SCAN+rVV10", "program": "dft", "known_error": "Its classing of a given order agreed with a second analysis for all 137 antiferromagnets in our tests, so it is as sure as the calculated order and structure."}, "notes": ["The remaining notes are on the crystal's structure and ground state.", "Without a U, the gap in r²SCAN+rVV10 of a compound with moments on an open d shell can be several times too narrow.", "r²SCAN+rVV10 can choose the wrong magnetic order, or give one to a crystal that really has none."], "values": {"is_altermagnet": false, "largest_spin_moment_within_a_sphere_μB": 3.44}, "structure": {"cell": {"a": 17.632, "b": 3.615, "c": 14.731, "beta": 95.48}, "sites": [["Fe", "4e", 0, 0.0394, 0.25], ["C", "8f", 0.0854, 0.1281, 0.0789], ["C", "8f", 0.1652, 0.0657, 0.6942], ["C", "8f", 0.2143, 0.0572, 0.6283], ["N", "8f", 0.092, 0.0394, 0.1659], ["H", "8f", 0.0331, 0.2259, 0.0428], ["H", "8f", 0.1788, 0.1486, 0.7643], ["H", "8f", 0.2257, 0.376, 0.3662], ["S", "8f", 0.1674, 0.0855, 0.0275], ["Cl", "8f", 0.064, 0.4632, 0.8468]], "relaxed_in": "r²SCAN+rVV10", "starting_structure": "a measured one from the Crystallography Open Database"}, "ground_state": {"method": "r²SCAN+rVV10", "program": "dft", "energy_above_hull_meV_per_atom": 281, "magnetic_order": "antiferromagnetic"}, "notes_on_the_results": {"notes": ["In the calculated order, spins are opposed in all of the Fe–Fe pairs at 3.61 Å. The real crystal's pattern can be another.", "It isn't an altermagnet, since a translation takes one spin's atoms to the other's, which makes the two spins' bands the same at every k-point. None of the orders that were searched is one.", "The remaining notes are on the crystal's structure and ground state.", "Its volume ends 5% smaller than in the measured structure from which it began. The calculation leaves out thermal and zero-point expansion."]}}